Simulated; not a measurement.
{"formula": "Mn2Fe3W(PO4)6", "space_group": "R3", "property": "a calculation that gave no result", "of": {"calculation": "a switching path"}, "method": {"name": "a switching path, for the crystal as relaxed in r²SCAN+U (U = 1.7 eV on Mn, 2.5 eV on Fe and 3 eV on W)", "program": "The DFT code for the ground state"}, "notes": ["The remaining notes are on the crystal's structure and ground state.", "The gap in r²SCAN+U may be too narrow, but a U on Mo or W can also open a gap in a crystal that is really a metal.", "The magnetic orders were compared without spin–orbit coupling, which is strong on W, and can change which is lowest.", "r²SCAN+U can choose the wrong magnetic order, or give one to a crystal that really has none."], "structure": {"cell": {"a": 8.617, "c": 20.95}, "sites": [["Mn", "3a", 0, 0, -0.0011], ["Mn", "3a", 0, 0, 0.4965], ["Fe", "3a", 0, 0, 0.1414], ["Fe", "3a", 0, 0, 0.3507], ["Fe", "3a", 0, 0, 0.6407], ["W", "3a", 0, 0, 0.8514], ["P", "9b", 0.0043, 0.711, 0.2452], ["P", "9b", 0.0373, 0.3694, 0.4107], ["O", "9b", 0.0056, 0.1958, 0.806], ["O", "9b", 0.0145, 0.8327, 0.9146], ["O", "9b", 0.0224, 0.1862, 0.4197], ["O", "9b", 0.1394, 0.6697, 0.8515], ["O", "9b", 0.14, 0.6739, 0.9726], ["O", "9b", 0.1424, 0.4692, 0.3526], ["O", "9b", 0.1675, 0.6854, 0.2405], ["O", "9b", 0.1672, 0.4815, 0.74]], "relaxed_in": "r²SCAN+U (U = 1.7 eV on Mn, 2.5 eV on Fe and 3 eV on W)", "starting_structure": "a calculated one from the Materials Project"}, "ground_state": {"method": "r²SCAN+U", "program": "dft", "energy_above_hull_meV_per_atom": 15, "magnetic_order": "ferrimagnetic"}, "notes_on_the_results": {"notes": ["The polarisation would be the change from a reference, a non-polar structure halfway to the reversed crystal, and each one that DFT was given couldn't be relaxed, or changed too far as it relaxed. The search found only far references, which take a large shear, or a shift of over 1.2 Å for some atom or 0.56 Å as a root mean square. A real crystal may well not switch by so long a route."]}, "run_times": {"this_calculation": ["r²SCAN+U relaxation, unconverged, 2 runs (36 atoms, 3×3×3 k-mesh, spin-polarised): 4.7 min (30 steps) and 7.8 min (31 steps) on 16 vCPUs.", "r²SCAN+U relaxation, 3 runs (36 atoms, spin-polarised): from 58 s (24 k-points, 9 steps) to 1.9 min (24 k-points, 12 steps) on 16 vCPUs, summing to 4.5 min.", "r²SCAN+U single point, 2 runs (36 atoms, spin-polarised): 40 s (80 k-points) and 56 s (96 k-points) on 16 vCPUs (AMD EPYC).", "Together these used 5.0 vCPU-hours."]}}